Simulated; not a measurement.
{"material": "WB on N-terminated diamond(001)", "family": "contacts to diamond", "design": {"semiconductor": "diamond", "face": "(001)", "contact": "WB", "termination": "N"}, "name": "WB on N-terminated diamond(001)", "semiconductor": "diamond", "semiconductor_face": "(001)", "contact": "WB", "contact_structure": "relaxed from COD 9008954", "contact_space_group": "I4_1/amd", "spin": "none, so any magnetic order is left out", "terminating_element": "N", "segregated_element": null, "method": "Periodic cells of alternating semiconductor and contact, each with two interfaces and its own orientation of the contact, which takes the strain. The learned potential PET-MAD chose each cell's endings and arrangement. Our DFT code then relaxed all but the semiconductor's middle in r²SCAN (PAW, 480 eV). A barrier joins r²SCAN's Fermi level to the bulk's HSE06 band edges through the electrostatic potential in that middle, with spin–orbit coupling in the valence edge. It and the interface energy are means of the cell's two interfaces. The interface energy is against the bulk semiconductor and the strained contact, whose strain energy is the learned potential's, at the chemical potentials given, which are in the middle of any range that is left free, and against the pure element for any added atoms. That with no reservoir has each cell at the potentials that favour it least, of those that the two crystals allow. A relaxation has settled once its forces are under 0.12 eV/Å and the next step promises under 0.03 eV, or once they are under 0.35 eV/Å and two steps have gained under 0.03 eV.", "check_against_measurements": {"summary": "This method failed its comparison with measurements on such contacts. Against published hole barriers of 38 contacts on bare or terminated diamond, it was 0.62 eV off (root mean square), and 0.31 eV too high on average. The difference between two contacts or terminations was 0.66 eV off, which ties with the 0.67 eV of predicting none. Compounds and interface energies are unchecked. That comparison came before terminated faces were made to keep their order, and a rerun of most of those cases was no better. The calculated gap is 5.30 eV, against a measured 5.47 (as quoted by Baumann and Nemanich, Journal of Applied Physics 83, 2072, 1998). So these values are this method's, and aren't known to be a real contact's.", "properties": {}}, "notes": ["with one cell, the barrier is that of the arrangement found, and another search could give a different one", "every interface is clean and at 0 K; the search lets the outer 3 to 4 Å of each crystal mix, which for a reactive metal can take up most or all of the contact, as that may be only 11 Å thick", "the search is short and can miss the lowest arrangement, and the barriers have no image lowering or band bending", "the k-mesh is shifted to leave out the zone's centre, so states at a band's very edge aren't sampled; a negative barrier means that the Fermi level lies in the band, and its size is rough", "VASP supplied the band edges' small steps from the k-mesh to the true extrema, and the spin–orbit shift", "each face has one terminating atom for each of its outer atoms, and the search favoured arrangements that keep that layer on it under the contact"], "electron_barrier_eV": 3.19, "hole_barrier_eV": 2.11, "hse06_band_gap_eV": 5.3, "interface_energy_J_per_m2": 4.43, "interface_energy_with_no_reservoir_J_per_m2": 4.55, "values_are": "means over the cells", "cells_without_a_result": 0, "barrier_standard_error_eV": 0.17, "barrier_standard_error_is": "from the 0.17 eV by which such a contact's cells usually scatter", "chemical_potentials_against_the_elements_eV": {"C": 0.0, "W": -0.38, "B": -0.38}, "cells": [{"contact_face": "(001)", "contact_strains_percent": [1.8, 1.8], "area_angstrom2": 50.7, "formula": "C168B43N16W45", "electron_barrier_eV": 3.19, "hole_barrier_eV": 2.11, "interface_energy_J_per_m2": 4.43, "rough_electron_barriers_at_the_semiconductors_upper_and_lower_faces_from_the_field_in_its_middle_eV": [3.04, 3.34], "k_mesh": [4, 4, 1], "largest_force_eV_per_angstrom": 0.348, "relaxation_settled": true, "thickest_mixed_layer_angstrom": 0.0, "contact_atoms": 88, "contact_atoms_over_3.6_angstrom_from_the_semiconductors": 71, "structure_from_the_learned_potential": {"lattice_angstrom": [[5.035, 5.035, 0.0], [-5.035, 5.035, 0.0], [-0.442, 4.342, 39.846]], "species": ["W", "W", "W", "W", "W", "B", "B", "B", "B", "B", "B", "B", "B", "B", "B", "W", "W", "W", "W", "W", "N", "N", "N", "N", "N", "N", "N", "N", "C", "C", "C", "C", "C", "C", "C", "C", "C", "C", "C", "C", "C", "C", "C", "C", "C", "C", "C", "C", "C", "C", "C", "C", "C", "C", "C", "C", "C", "C", "C", "C", "C", "C", "C", "C", "C", "C", "C", "C", "C", "C", "C", "C", "C", "C", "C", "C", "C", "C", "C", "C", "C", "C", "C", "C", "C", "C", "C", "C", "C", "C", "C", "C", "C", "C", "C", "C", "C", "C", "C", "C", "C", "C", "C", "C", "C", "C", "C", "C", "C", "C", "C", "C", "C", "C", "C", "C", "C", "C", "C", "C", "C", "C", "C", "C", "C", "C", "C", "C", "C", "C", "C", "C", "C", "C", "C", "C", "C", "C", "C", "C", "C", "C", "C", "C", "C", "C", "C", "C", "C", "C", "C", "C", "C", "C", "C", "C", "C", "C", "C", "C", "C", "C", "C", "C", "C", "C", "C", "C", "C", "C", "C", "C", "C", "C", "C", "C", "C", "C", "C", "C", "C", "C", "C", "C", "C", "C", "C", "C", "C", "C", "C", "C", "C", "C", "C", "C", "N", "N", "N", "N", "N", "N", "N", "N", "B", "B", "B", "W", "W", "W", "W", "W", "W", "W", "W", "W", "W", "B", "B", "B", "B", "B", "B", "B", "B", "B", "B", "W", "W", "W", "W", "W", "W", "W", "W", "W", "W", "B", "B", "B", "B", "B", "B", "B", "B", "B", "B", "W", "W", "W", "W", "W", "W", "W", "W", "W", "W", "B", "B", "B", "B", "B", "B", "B", "B", "B", "B", "W", "W", "W", "W", "W"], "cartesian_positions_angstrom": [[-0.002, 5.487, -13.125], [-1.086, 2.444, -13.1], [0.993, 8.507, -13.122], [-3.121, 6.497, -13.106], [2.89, 4.48, -13.097], [-1.062, 7.521, -12.484], [-2.039, 4.494, -12.456], [-0.1, 0.404, -12.428], [1.955, 6.552, -12.338], [0.934, 3.397, -12.343], [0.482, 7.013, -11.408], [-0.494, 3.986, -11.424], [3.382, 5.92, -11.402], [-3.578, 4.993, -11.416], [2.441, 2.971, -11.392], [-1.518, 6.065, -10.801], [-0.538, 8.924, -10.676], [1.38, 4.998, -10.608], [0.213, 1.7, -10.553], [-2.368, 3.265, -10.519], [1.234, 8.745, -8.969], [-1.202, 1.342, -8.836], [1.268, 1.3, -8.862], [-1.261, 6.271, -8.834], [1.278, 6.172, -8.833], [3.776, 3.806, -8.818], [1.274, 3.851, -8.818], [-1.29, 3.734, -8.798], [1.248, 7.489, -8.077], [-3.77, 5.046, -8.08], [3.782, 5.075, -8.02], [1.276, 2.552, -8.029], [-1.262, 7.552, -8.018], [-1.256, 5.01, -8.02], [-1.233, 2.52, -7.973], [1.268, 5.025, -7.945], [-5.016, 5.034, -7.138], [0.005, 7.54, -7.135], [-2.527, 5.024, -7.139], [2.518, 7.539, -7.126], [2.526, 2.531, -7.116], [2.536, 5.044, -7.083], [0.018, 2.538, -7.088], [-0.002, 5.022, -7.086], [0.018, 8.807, -6.25], [0.021, 1.261, -6.235], [-2.527, 6.293, -6.247], [-2.526, 3.764, -6.246], [2.512, 6.298, -6.22], [2.532, 3.781, -6.22], [-0.009, 6.285, -6.235], [0.008, 3.779, -6.201], [-1.252, 1.26, -5.343], [1.265, 1.257, -5.337], [1.264, 8.805, -5.347], [-1.242, 8.806, -5.346], [-1.262, 6.292, -5.352], [-1.263, 3.778, -5.332], [1.25, 6.293, -5.34], [1.269, 3.783, -5.328], [3.782, 5.032, -4.454], [-3.774, 5.03, -4.454], [-1.258, 7.546, -4.453], [-1.262, 2.516, -4.45], [1.258, 7.545, -4.451], [-1.263, 5.04, -4.449], [1.26, 2.521, -4.449], [1.257, 5.041, -4.446], [0.0, 0.0, -3.561], [0.0, 2.518, -3.561], [-2.518, 2.518, -3.561], [-2.518, 5.036, -3.561], [2.518, 2.518, -3.561], [2.518, 5.036, -3.561], [0.0, 5.036, -3.561], [0.0, 7.553, -3.561], [0.0, 1.259, -2.67], [0.0, 3.777, -2.67], [-2.518, 3.777, -2.67], [-2.518, 6.294, -2.67], [2.518, 3.777, -2.67], [2.518, 6.294, -2.67], [0.0, 6.294, -2.67], [0.0, 8.812, -2.67], [-3.777, 3.777, -1.78], [1.259, 1.259, -1.78], [-1.259, 1.259, -1.78], [-1.259, 3.777, -1.78], [-1.259, 6.294, -1.78], [3.777, 3.777, -1.78], [1.259, 3.777, -1.78], [1.259, 6.294, -1.78], [-3.777, 5.036, -0.89], [1.259, 2.518, -0.89], [-1.259, 2.518, -0.89], [-1.259, 5.036, -0.89], [-1.259, 7.553, -0.89], [3.777, 5.036, -0.89], [1.259, 5.036, -0.89], [1.259, 7.553, -0.89], [-2.518, 2.518, 0.0], [-2.518, 5.036, 0.0], [0.0, 0.0, 0.0], [0.0, 2.518, 0.0], [0.0, 5.036, 0.0], [0.0, 7.553, 0.0], [2.518, 2.518, 0.0], [2.518, 5.036, 0.0], [-2.518, 3.777, 0.89], [-2.518, 6.294, 0.89], [0.0, 1.259, 0.89], [0.0, 3.777, 0.89], [0.0, 6.294, 0.89], [0.0, 8.812, 0.89], [2.518, 3.777, 0.89], [2.518, 6.294, 0.89], [-1.259, 1.259, 1.78], [-1.259, 3.777, 1.78], [-3.777, 3.777, 1.78], [1.259, 1.259, 1.78], [1.259, 3.777, 1.78], [1.259, 6.294, 1.78], [-1.259, 6.294, 1.78], [3.777, 3.777, 1.78], [-1.259, 2.518, 2.67], [-1.259, 5.036, 2.67], [-3.777, 5.036, 2.67], [1.259, 2.518, 2.67], [1.259, 5.036, 2.67], [1.259, 7.553, 2.67], [-1.259, 7.553, 2.67], [3.777, 5.036, 2.67], [0.0, 0.0, 3.561], [0.0, 2.518, 3.561], [-2.518, 2.518, 3.561], [-2.518, 5.036, 3.561], [2.518, 2.518, 3.561], [2.518, 5.036, 3.561], [0.0, 5.036, 3.561], [0.0, 7.553, 3.561], [0.006, 6.294, 4.448], [-2.515, 3.776, 4.446], [2.518, 6.297, 4.443], [-0.004, 1.258, 4.452], [0.004, 8.814, 4.454], [-0.003, 3.776, 4.446], [2.513, 3.777, 4.448], [-2.515, 6.293, 4.448], [-1.254, 6.301, 5.329], [-3.769, 3.779, 5.339], [3.774, 3.778, 5.335], [3.77, 6.298, 5.333], [1.263, 6.297, 5.336], [-1.26, 3.776, 5.337], [1.254, 3.767, 5.342], [1.261, 1.247, 5.333], [-1.252, 7.554, 6.225], [-1.261, 2.517, 6.228], [-1.255, 5.042, 6.217], [1.255, 7.554, 6.226], [-3.776, 5.033, 6.23], [1.257, 5.035, 6.222], [3.772, 5.039, 6.221], [1.253, 2.504, 6.227], [2.512, 7.553, 7.115], [-0.005, -0.006, 7.108], [-0.002, 5.04, 7.114], [-2.512, 5.036, 7.112], [-0.002, 2.52, 7.117], [0.002, 7.546, 7.119], [-2.513, 7.547, 7.109], [2.511, 5.029, 7.118], [-0.004, 8.81, 7.998], [-2.52, 3.778, 8.0], [0.005, 3.779, 8.003], [2.509, 6.288, 8.0], [-0.005, 6.293, 8.018], [-0.004, 1.253, 7.994], [2.526, 3.766, 8.005], [-2.519, 6.301, 8.003], [1.245, 8.819, 8.875], [-1.25, 3.761, 8.877], [3.767, 6.283, 8.88], [1.256, 1.266, 8.881], [-1.249, 8.799, 8.905], [1.262, 3.782, 8.899], [1.247, 6.288, 8.895], [-1.255, 6.289, 8.903], [-3.724, 5.051, 9.764], [-1.233, 5.014, 9.768], [1.224, 7.562, 9.763], [-1.315, 2.497, 9.766], [3.773, 5.022, 9.775], [1.264, 2.528, 9.777], [1.282, 5.024, 9.826], [-1.283, 7.558, 9.828], [-2.458, 5.019, 10.561], [2.45, 7.577, 10.558], [2.572, 5.028, 10.613], [2.465, 2.52, 10.616], [-4.946, 5.08, 10.654], [-0.096, 2.46, 10.657], [-0.012, 7.59, 10.694], [0.007, 4.997, 10.692], [-0.007, 1.252, 11.603], [2.21, 7.354, 11.971], [-2.224, 5.231, 11.975], [0.556, 9.011, 12.397], [-0.56, 3.576, 12.396], [0.0, 6.293, 12.396], [2.932, 5.262, 12.564], [2.097, 2.295, 12.566], [-0.006, 1.26, 14.088], [2.084, 7.312, 14.174], [-2.095, 5.277, 14.177], [-1.077, 8.307, 14.223], [1.071, 4.282, 14.228], [-4.055, 4.259, 14.825], [-0.989, 3.293, 14.826], [-0.004, 6.295, 14.867], [3.042, 5.31, 14.958], [1.984, 2.243, 14.958], [-3.552, 5.784, 15.925], [0.504, 7.798, 15.924], [-0.513, 4.793, 15.925], [-1.492, 1.773, 15.924], [2.514, 3.778, 16.023], [-1.506, 6.778, 16.628], [-2.522, 3.777, 16.599], [1.499, 5.813, 16.63], [0.476, 2.764, 16.614], [4.551, 4.789, 16.615], [2.513, 3.78, 18.392], [-3.529, 5.787, 18.385], [0.499, 7.814, 18.382], [-0.507, 4.781, 18.382], [-1.517, 1.772, 18.385], [0.5, 2.769, 19.062], [4.525, 4.789, 19.062], [-1.514, 6.799, 19.063], [-2.523, 3.778, 19.062], [1.504, 5.794, 19.064], [2.011, 2.267, 20.108], [-4.032, 4.283, 20.11], [-0.004, 6.297, 20.106], [-1.01, 3.275, 20.11], [3.017, 5.292, 20.109], [1.0, 4.283, 20.794], [-0.004, 1.263, 20.793], [-1.009, 8.313, 20.791], [-2.018, 5.289, 20.79], [2.009, 7.306, 20.792], [2.013, 2.272, 22.554], [-4.029, 4.283, 22.558], [-0.002, 6.294, 22.556], [-1.011, 3.277, 22.56], [3.016, 5.293, 22.559], [1.003, 4.282, 23.249], [-0.002, 1.266, 23.239], [-1.008, 8.312, 23.23], [-2.018, 5.289, 23.231], [2.009, 7.301, 23.243], [0.505, 2.78, 24.291], [4.535, 4.795, 24.281], [-1.512, 6.801, 24.284], [-2.528, 3.772, 24.29], [1.504, 5.788, 24.296], [2.536, 3.778, 24.959], [-3.516, 5.798, 24.956], [0.488, 7.804, 24.961], [-0.528, 4.789, 24.965], [-1.512, 1.768, 24.966]]}, "structure_relaxed_in_r2scan": {"lattice_angstrom": [[5.035, 5.035, 0.0], [-5.035, 5.035, 0.0], [-0.447, 4.328, 39.832]], "species": ["W", "W", "W", "W", "W", "B", "B", "B", "B", "B", "B", "B", "B", "B", "B", "W", "W", "W", "W", "W", "N", "N", "N", "N", "N", "N", "N", "N", "C", "C", "C", "C", "C", "C", "C", "C", "C", "C", "C", "C", "C", "C", "C", "C", "C", "C", "C", "C", "C", "C", "C", "C", "C", "C", "C", "C", "C", "C", "C", "C", "C", "C", "C", "C", "C", "C", "C", "C", "C", "C", "C", "C", "C", "C", "C", "C", "C", "C", "C", "C", "C", "C", "C", "C", "C", "C", "C", "C", "C", "C", "C", "C", "C", "C", "C", "C", "C", "C", "C", "C", "C", "C", "C", "C", "C", "C", "C", "C", "C", "C", "C", "C", "C", "C", "C", "C", "C", "C", "C", "C", "C", "C", "C", "C", "C", "C", "C", "C", "C", "C", "C", "C", "C", "C", "C", "C", "C", "C", "C", "C", "C", "C", "C", "C", "C", "C", "C", "C", "C", "C", "C", "C", "C", "C", "C", "C", "C", "C", "C", "C", "C", "C", "C", "C", "C", "C", "C", "C", "C", "C", "C", "C", "C", "C", "C", "C", "C", "C", "C", "C", "C", "C", "C", "C", "C", "C", "C", "C", "C", "C", "C", "C", "C", "C", "C", "C", "N", "N", "N", "N", "N", "N", "N", "N", "B", "B", "B", "W", "W", "W", "W", "W", "W", "W", "W", "W", "W", "B", "B", "B", "B", "B", "B", "B", "B", "B", "B", "W", "W", "W", "W", "W", "W", "W", "W", "W", "W", "B", "B", "B", "B", "B", "B", "B", "B", "B", "B", "W", "W", "W", "W", "W", "W", "W", "W", "W", "W", "B", "B", "B", "B", "B", "B", "B", "B", "B", "B", "W", "W", "W", "W", "W"], "cartesian_positions_angstrom": [[-0.014, 5.48, -13.136], [-1.072, 2.464, -13.117], [0.977, 8.5, -13.12], [-3.111, 6.52, -13.107], [2.925, 4.491, -13.11], [-1.063, 7.521, -12.472], [-2.042, 4.511, -12.45], [-0.081, 0.42, -12.404], [1.963, 6.567, -12.31], [0.932, 3.408, -12.31], [0.47, 6.988, -11.422], [-0.516, 3.987, -11.423], [3.399, 5.945, -11.419], [-3.589, 5.008, -11.443], [2.434, 3.002, -11.405], [-1.528, 6.063, -10.832], [-0.566, 8.941, -10.735], [1.377, 5.005, -10.612], [0.164, 1.747, -10.51], [-2.395, 3.25, -10.511], [1.241, 8.755, -8.96], [-1.225, 1.347, -8.844], [1.265, 1.298, -8.856], [-1.274, 6.274, -8.827], [1.256, 6.181, -8.84], [3.764, 3.8, -8.828], [1.265, 3.839, -8.823], [-1.277, 3.733, -8.805], [1.246, 7.497, -8.07], [-3.772, 5.045, -8.077], [3.771, 5.062, -8.033], [1.273, 2.547, -8.03], [-1.266, 7.552, -8.032], [-1.254, 5.016, -8.018], [-1.252, 2.53, -7.971], [1.249, 5.022, -7.96], [-5.028, 5.046, -7.147], [-0.0, 7.537, -7.139], [-2.526, 5.031, -7.136], [2.508, 7.532, -7.114], [2.52, 2.53, -7.121], [2.52, 5.039, -7.099], [0.009, 2.532, -7.099], [-0.009, 5.021, -7.083], [0.003, 8.812, -6.261], [0.013, 1.267, -6.233], [-2.515, 6.298, -6.24], [-2.54, 3.77, -6.246], [2.507, 6.287, -6.222], [2.53, 3.778, -6.224], [-0.003, 6.289, -6.23], [-0.001, 3.77, -6.209], [-1.259, 1.263, -5.342], [1.266, 1.258, -5.344], [1.248, 8.816, -5.35], [-1.249, 8.81, -5.344], [-1.255, 6.293, -5.339], [-1.272, 3.771, -5.345], [1.254, 6.295, -5.331], [1.262, 3.775, -5.333], [3.781, 5.038, -4.453], [-3.776, 5.038, -4.452], [-1.258, 7.552, -4.451], [-1.261, 2.521, -4.449], [1.258, 7.558, -4.453], [-1.263, 5.028, -4.453], [1.26, 2.516, -4.449], [1.258, 5.034, -4.45], [0.0, 0.0, -3.561], [0.0, 2.518, -3.561], [-2.518, 2.518, -3.561], [-2.518, 5.036, -3.561], [2.518, 2.518, -3.561], [2.518, 5.036, -3.561], [0.0, 5.036, -3.561], [0.0, 7.553, -3.561], [0.0, 1.259, -2.67], [0.0, 3.777, -2.67], [-2.518, 3.777, -2.67], [-2.518, 6.294, -2.67], [2.518, 3.777, -2.67], [2.518, 6.294, -2.67], [0.0, 6.294, -2.67], [0.0, 8.812, -2.67], [-3.777, 3.777, -1.78], [1.259, 1.259, -1.78], [-1.259, 1.259, -1.78], [-1.259, 3.777, -1.78], [-1.259, 6.294, -1.78], [3.777, 3.777, -1.78], [1.259, 3.777, -1.78], [1.259, 6.294, -1.78], [-3.777, 5.036, -0.89], [1.259, 2.518, -0.89], [-1.259, 2.518, -0.89], [-1.259, 5.036, -0.89], [-1.259, 7.553, -0.89], [3.777, 5.036, -0.89], [1.259, 5.036, -0.89], [1.259, 7.553, -0.89], [-2.518, 2.518, 0.0], [-2.518, 5.036, 0.0], [0.0, 0.0, 0.0], [0.0, 2.518, 0.0], [0.0, 5.036, 0.0], [0.0, 7.553, 0.0], [2.518, 2.518, 0.0], [2.518, 5.036, 0.0], [-2.518, 3.777, 0.89], [-2.518, 6.294, 0.89], [0.0, 1.259, 0.89], [0.0, 3.777, 0.89], [0.0, 6.294, 0.89], [0.0, 8.812, 0.89], [2.518, 3.777, 0.89], [2.518, 6.294, 0.89], [-1.259, 1.259, 1.78], [-1.259, 3.777, 1.78], [-3.777, 3.777, 1.78], [1.259, 1.259, 1.78], [1.259, 3.777, 1.78], [1.259, 6.294, 1.78], [-1.259, 6.294, 1.78], [3.777, 3.777, 1.78], [-1.259, 2.518, 2.67], [-1.259, 5.036, 2.67], [-3.777, 5.036, 2.67], [1.259, 2.518, 2.67], [1.259, 5.036, 2.67], [1.259, 7.553, 2.67], [-1.259, 7.553, 2.67], [3.777, 5.036, 2.67], [0.0, 0.0, 3.561], [0.0, 2.518, 3.561], [-2.518, 2.518, 3.561], [-2.518, 5.036, 3.561], [2.518, 2.518, 3.561], [2.518, 5.036, 3.561], [0.0, 5.036, 3.561], [0.0, 7.553, 3.561], [-0.001, 6.294, 4.452], [-2.518, 3.776, 4.452], [2.515, 6.296, 4.452], [-0.001, 1.258, 4.45], [0.002, 8.813, 4.448], [0.002, 3.776, 4.446], [2.52, 3.777, 4.449], [-2.518, 6.293, 4.451], [-1.261, 6.295, 5.34], [-3.777, 3.776, 5.339], [3.78, 3.776, 5.34], [3.775, 6.296, 5.338], [1.257, 6.295, 5.342], [-1.256, 3.781, 5.335], [1.259, 3.774, 5.339], [1.258, 1.256, 5.339], [-1.258, 7.552, 6.231], [-1.26, 2.522, 6.224], [-1.256, 5.036, 6.23], [1.266, 7.555, 6.23], [-3.776, 5.033, 6.23], [1.259, 5.034, 6.226], [3.77, 5.038, 6.225], [1.258, 2.514, 6.226], [2.521, 7.549, 7.122], [-0.007, -0.001, 7.111], [0.001, 5.033, 7.118], [-2.514, 5.044, 7.119], [0.001, 2.513, 7.114], [0.007, 7.556, 7.114], [-2.517, 7.554, 7.118], [2.512, 5.029, 7.121], [-0.0, 8.814, 8.006], [-2.521, 3.78, 8.002], [-0.005, 3.772, 8.004], [2.509, 6.285, 8.009], [-0.002, 6.296, 8.008], [0.001, 1.255, 8.003], [2.516, 3.772, 8.015], [-2.51, 6.304, 8.012], [1.251, 8.819, 8.891], [-1.256, 3.767, 8.89], [3.772, 6.284, 8.884], [1.263, 1.27, 8.884], [-1.251, 8.807, 8.902], [1.246, 3.781, 8.902], [1.243, 6.285, 8.904], [-1.245, 6.3, 8.909], [-3.733, 5.056, 9.775], [-1.23, 5.025, 9.771], [1.224, 7.558, 9.768], [-1.306, 2.497, 9.777], [3.782, 5.027, 9.776], [1.254, 2.526, 9.776], [1.291, 5.02, 9.83], [-1.291, 7.57, 9.83], [-2.454, 5.025, 10.578], [2.448, 7.568, 10.576], [2.584, 5.023, 10.603], [2.452, 2.526, 10.604], [-4.958, 5.091, 10.66], [-0.079, 2.459, 10.66], [-0.008, 7.591, 10.686], [0.006, 4.996, 10.685], [-0.001, 1.257, 11.642], [2.169, 7.255, 11.968], [-2.17, 5.338, 11.968], [0.542, 8.95, 12.381], [-0.548, 3.64, 12.379], [-0.0, 6.294, 12.406], [2.934, 5.257, 12.574], [2.098, 2.3, 12.575], [-0.0, 1.261, 14.098], [2.063, 7.308, 14.22], [-2.07, 5.283, 14.22], [-1.048, 8.323, 14.248], [1.046, 4.27, 14.247], [-4.05, 4.274, 14.833], [-0.99, 3.282, 14.833], [-0.002, 6.298, 14.872], [3.04, 5.308, 14.958], [1.992, 2.248, 14.957], [-3.546, 5.79, 15.934], [0.518, 7.799, 15.94], [-0.524, 4.791, 15.938], [-1.497, 1.766, 15.933], [2.515, 3.777, 16.024], [-1.49, 6.791, 16.641], [-2.519, 3.778, 16.618], [1.483, 5.797, 16.64], [0.474, 2.772, 16.632], [4.554, 4.785, 16.632], [2.517, 3.781, 18.398], [-3.52, 5.785, 18.39], [0.505, 7.809, 18.394], [-0.512, 4.781, 18.394], [-1.522, 1.772, 18.389], [0.502, 2.766, 19.058], [4.529, 4.791, 19.056], [-1.513, 6.8, 19.072], [-2.522, 3.778, 19.072], [1.506, 5.793, 19.07], [2.012, 2.265, 20.12], [-4.033, 4.28, 20.124], [-0.002, 6.296, 20.126], [-1.007, 3.274, 20.125], [3.018, 5.292, 20.122], [1.01, 4.275, 20.786], [-0.003, 1.261, 20.788], [-1.016, 8.317, 20.787], [-2.021, 5.286, 20.788], [2.016, 7.302, 20.79], [2.013, 2.262, 22.562], [-4.028, 4.282, 22.561], [-0.007, 6.295, 22.56], [-1.004, 3.275, 22.568], [3.016, 5.293, 22.563], [1.004, 4.282, 23.228], [-0.001, 1.259, 23.231], [-1.01, 8.31, 23.218], [-2.016, 5.289, 23.218], [2.011, 7.303, 23.224], [0.506, 2.768, 24.289], [4.534, 4.788, 24.284], [-1.512, 6.801, 24.285], [-2.521, 3.773, 24.292], [1.5, 5.79, 24.297], [2.526, 3.769, 24.959], [-3.52, 5.784, 24.954], [0.499, 7.812, 24.953], [-0.519, 4.794, 24.961], [-1.515, 1.768, 24.966]]}}], "notes_on_the_results": {"notes": ["the search could add or remove atoms at the chemical potentials given, as if from a reservoir, and the interface energy includes what that gained; had the two crystals been their only source, with pure elements left over, the same cells would give 4.55 J/m², or less if those elements reacted in turn"]}, "run_times": ["structure search with the learned potential PET-MAD (272 atoms): 2,875 s on 16 vCPUs (AMD EPYC).", "r²SCAN relaxation in our DFT code (272 atoms): 304 s on 16 vCPUs (Intel Xeon).", "r²SCAN single point in our DFT code (272 atoms): 1,937 s on 16 vCPUs (Intel Xeon)."]}